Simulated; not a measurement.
{"formula": "CdIn2S4", "space_group": "Fd-3m", "property": "the gap in a hybrid whose exact exchange follows the crystal's screening at every distance", "method": {"name": "a range-separated dielectric-dependent hybrid, starting from the crystal as relaxed in r²SCAN", "program": "dft", "run_in": "DD-RSH-CAM with spin–orbit coupling", "in_general": "DD-RSH-CAM (Chen et al., 2018, Phys. Rev. Materials 2, 073803) has full exact exchange at short range, and at long range a share 1/ε∞, by r²SCAN. Elements beyond Ni bring spin–orbit coupling, except beside some lanthanides. Zero-point motion is omitted. On 37 semiconductors without O or Cu, at measured cells, its mean error was 0.16 eV, and plain HSE06's 0.22. Many oxides' gaps are 0.5 to 1 eV too wide. The DFT code gives the permittivity, the screening and the levels. Our own scripts fit the range, and find the band edges, taking levels between the k-mesh's points from a like hybrid of shorter range.", "caveats": ["It is calculated as a normal spinel, with all the Cd on the tetrahedral sites. Real samples can be partly inverted."]}, "notes": ["The DFT code calculated the crystal as relaxed in r²SCAN, with no atom moved, and made its orbitals self-consistent in the dielectric-dependent hybrid DD-RSH-CAM. Here its share of exact exchange falls from 100% at short range to 15.7% at long range, and the rest is PBE's. The share is half way down when two electrons are 0.38 Å apart.", "The share at long range is the inverse of the electronic permittivity, which by perturbation theory in r²SCAN is 6.37."], "structure": {"origin_choice": 2, "cell": {"a": 10.918}, "sites": [["Cd", "8a", 0.125, 0.125, 0.125], ["In", "16d", 0.5, 0.5, 0.5], ["S", "32e", 0.2595, 0.2595, 0.2595]], "relaxed_in": "r²SCAN", "starting_structure": "a measured one from the Crystallography Open Database"}, "values": {"band_gap_by_DD-RSH-CAM_in_eV": 2.59, "excess_of_the_least_direct_gap_over_the_band_gap_by_DD-RSH-CAM_in_eV": 0.1, "electronic_permittivity_by_r²SCAN": 6.37, "inverse_range_of_the_screening_in_Å⁻¹": 1.26}, "notes_on_the_results": {"notes": ["The inverse range, μ = 1.26 Å⁻¹, is fitted to the screening, as calculated at 1362 wavevectors in the random-phase approximation on r²SCAN's bands.", "Band gap in DD-RSH-CAM, with spin–orbit coupling: 2.59 eV, indirect, from a point near k = (0.58, 0.58, 0) to Γ. The least direct gap is 2.70 eV, at Γ. Without the coupling the band gap is 2.60 eV. Here k is in the reciprocal axes of the conventional cell."]}, "run_times": {"this_calculation": ["r²SCAN DFPT permittivity and Born charges with their ground state (14 atoms, 4×4×4 k-mesh, 8×8×8 k-mesh for the field's response in a reduced basis): 2.5 min on 16 vCPUs (AMD EPYC).", "RPA@r²SCAN dielectric matrix at one q-point with its ground state (14 atoms, 1 k-point, 1,357 empty bands, 150 eV screening cutoff): 16 s on 16 vCPUs (AMD EPYC).", "DD-RSH-CAM single point (14 atoms, 3×3×3 k-mesh): 20 s on 16 vCPUs (Intel Xeon).", "DD-RSH-CAM's screened stand-in single point with band energies (14 atoms, 3×3×3 k-mesh, bands at 4 k-points): 67 s on 16 vCPUs (AMD EPYC).", "r²SCAN+SOC single point with band energies (14 atoms, 3×3×3 k-mesh, with a search for the band edges over many further k-points): 68 s on 16 vCPUs (AMD EPYC).", "DD-RSH-CAM+SOC single point (14 atoms, 3×3×3 k-mesh): 2.4 min on 16 vCPUs (AMD EPYC).", "DD-RSH-CAM's screened stand-in+SOC single point with band energies (14 atoms, 3×3×3 k-mesh, bands at 2 k-points): 3.3 min on 32 vCPUs (AMD EPYC).", "Together these used 3.8 vCPU-hours."]}}